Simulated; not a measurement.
{"fragment": "CH3N(CH)NH", "formula": "C2H5N2", "face": "Pt(111)", "about": "Part of a network of reactions for the thermal atomic layer deposition of Pt on itself. The slab was cut from the crystal at rev-vdW-DF2's lattice (a = 3.954 Å), and is 6.8 Å thick, with its lowest 50% of atoms held. In rev-vdW-DF2's tests of this slab with Cl, CO and an adatom, a finer k-mesh than the energies' moved an energy of adsorption by up to 0.02 eV (1.5%), a wider cell (where the site was the same) by 0.03 eV (1.7%), and more held layers by 0.04 eV (2.7%), where the percentages are of those energies' mean size.", "method": "Plane-wave PAW DFT. rev-vdW-DF2 made the structures and vibrations, from starts that learned potentials proposed, and r²SCAN+rVV10, optB88-vdW and RPBE are single points on those structures. optB88-vdW is close kin to rev-vdW-DF2, so their agreement shows little, and RPBE has no dispersion, so it binds large fragments too weakly. A star marks what is adsorbed. Each fragment is alone in its cell on a clean face, where a film that grows is crowded and rough. Energies are electronic, with no zero-point energy unless they say so. The slab is Pt76, with its lowest 38 atoms held, in a cell of 1.29 nm² by 25 Å, with a dipole correction. Its k-mesh is 2×2 shifted for structures and 3×3 shifted for energies, which are extrapolated from a Gaussian smearing of 0.2 eV. Each energy had a search for lower electronic states. rev-vdW-DF2's also tested for a magnet, and the other methods have spin only where it found one. Free molecules and solids were relaxed in rev-vdW-DF2 too, in cells and meshes of their own, and each method has one cutoff for them and the slab. Atoms count as bonded within 1.22 times the sum of their covalent radii plus 0.1 Å, and hollows of different stacking aren't told apart. Wavenumbers are with the slab held still, so by the reduced mass the stretch of a bond to one of its atoms is too low, by up to about half where that atom is much the lighter.", "search": "The learned potential PET-MAD relaxed 112 starts, which were made by docking it at random sites. It then tried 64 changes to the lowest. Another learned potential relaxed 144 more starts. DFT relaxed 5 of the proposed structures.", "known_errors": ["Against 9 binding energies of H, O and small molecules on Ru, Rh and Ir, derived from measurements, the mean absolute error was 0.33 eV (29% of the mean size) in rev-vdW-DF2, 0.49 (43%) in r²SCAN+rVV10, 0.33 (29%) in optB88-vdW and 0.29 (25%) in RPBE. In rev-vdW-DF2, all of them were too strong. RPBE's error is mostly that of NH₃ and two alkanes, which it binds too weakly or not at all. In rev-vdW-DF2, 7 differences between them of over 0.2 eV (0.61 on average) were 25% off, and 100% had the right sign. So rev-vdW-DF2 missed our pass mark (0.2 eV and 25%, with differences under 50% off and 85% right in sign). Trends between faces are barely tested. No measured case had a halogen, a precursor or a large ligand, or was on Mo or a compound.", "A random 75 early fragments were searched again, about three times as hard and from another seed. In rev-vdW-DF2 that found a state over 0.1 eV lower (3% of a mean formation energy) in 6 of them, by at most 0.8 eV. The larger ones among them had had about 50 to 65 starts on PET-MAD, where later ones have 112."], "first_starts_that_became_something_else_on_PET-MAD": {"cyclo[CHN(CH3)NH]*": 1}, "formation_energy_eV": {"reaction": "2 CH4(g) + 2 NH3(g) → CH3N(CH)NH* + 4.5 H2(g)", "rev-vdW-DF2": 2.97, "r²SCAN+rVV10": 3.14, "optB88-vdW": 2.99, "RPBE": 4.55, "range": "1.58 eV, 46% of their mean size (0.17 eV without RPBE)", "signs": "agree"}, "in_rev-vdW-DF2": {"bonded": "C to 1 Pt; N to 2 Pt", "bonds_to_the_slab_Å": {"C1–Pt(s)": [1.93], "N8–Pt(s)": [2.13, 2.13]}, "own_bonds_Å": {"C1–H2": 1.09, "C1–N3": 1.31, "N3–C4": 1.46, "C4–H5": 1.09, "C4–H6": 1.1, "C4–H7": 1.1, "N3–N8": 1.4, "N8–H9": 1.02}, "bader_charge_e": 0.07, "bader_charges_e": {"C1": 0.5, "H2": 0.08, "N3": -0.82, "C4": 0.33, "H5": 0.06, "H6": 0.05, "H7": 0.05, "N8": -0.57, "H9": 0.39}, "work_function_eV": {"clean": 5.95, "with_it": 4.45}, "d_band_centre_of_the_bonded_atoms_when_clean_eV": -2.18, "largest_move_of_a_slab_atom_Å": 0.17, "wavenumbers_cm-1": "59 150 156 204 271 281 352 503 586 744 745 812 854 1040 1099 1102 1275 1294 1391 1428 1443 1536 2949 3016 3057 3069 3370", "poses_and_their_eV_above_it_on_the_structures_mesh": [["C to 1 Pt; N to 2 Pt", 0.0], ["C to 2 Pt; N to 1 Pt", 0.01], ["C to 1 Pt; N to 1 Pt", 0.09], ["C to 2 Pt; N to 2 Pt", 0.22]], "structure_Å": "C1 0.00 0.00 1.98; H2 -0.33 -0.75 2.71; N3 0.47 1.10 2.51; C4 0.59 1.39 3.94; H5 0.21 0.53 4.50; H6 1.64 1.56 4.20; H7 -0.01 2.28 4.18; N8 0.91 2.12 1.65; H9 1.25 2.90 2.22; Pt(s) -0.09 -0.22 0.07; Pt(s) 2.27 1.64 0.08; Pt(s) -0.36 2.78 0.08"}, "run_times": ["a search for a fragment's poses with the learned potential PET-MAD (85 atoms): 787 s on 16 vCPUs (AMD EPYC).", "relaxations with a learned potential, and not DFT (85 atoms): 26 s on one shared H100.", "rev-vdW-DF2 relaxation of a slab, 6 runs (76 to 85 atoms): 85 to 515 s each on 16 vCPUs (AMD EPYC, Intel Xeon).", "rev-vdW-DF2 single point on a slab, with a search for lower electronic states, 4 runs (76 to 85 atoms): 26 to 482 s each on 16 vCPUs (AMD EPYC, Intel Xeon).", "r²SCAN+rVV10 single point on a slab, with a search for lower electronic states, 2 runs (76 to 85 atoms): 201 to 344 s each on 16 vCPUs (AMD EPYC).", "optB88-vdW single point on a slab, with a search for lower electronic states, 2 runs (76 to 85 atoms): 106 to 117 s each on 16 vCPUs (AMD EPYC, Intel Xeon).", "RPBE single point on a slab, with a search for lower electronic states, 2 runs (76 to 85 atoms): 88 to 126 s each on 16 vCPUs (Intel Xeon).", "rev-vdW-DF2 force constants of an adsorbate by finite differences in the DFT code, 2 runs (85 atoms): 1,072 to 2,439 s each on 16 vCPUs (Intel Xeon)."]}